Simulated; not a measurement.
{"formula": "CaLa5Mg6", "space_group": "Cmmm", "property": "electric field gradients and quadrupole couplings", "method": {"name": "r²SCAN", "program": "dft", "known_error": "In our tests on 74 crystals, none a known magnet or with a U, 83 quadrupole couplings lay typically 10% from the measured ones, but small ones can be far off, and in four salts with nearly degenerate d orbitals Fe's Mössbauer splittings were mostly 1.6 to 3 times too large."}, "notes": ["The gradients are for atoms at rest. Vzz is the tensor's principal value of largest size. A coupling is the size of eQVzz/h, for the isotope's tabulated quadrupole moment Q (Stone, IAEA, INDC(NDS)-0833, 2021). A site's number counts its element's sites in the structure's order.", "The gradients are those of the magnetic state, whose order, uneven filling of the orbitals or slight distortion can give a site a gradient or an asymmetry that the structure's symmetry forbids. Where it makes a site's atoms differ, the largest is given. An NQR line leaves out the hyperfine field of that order, which would split it."], "caution": "Some of these results are doubtful; see the notes after them.", "values": {"sites": {"Ca": {"Vzz_1e21_V_per_m2": -0.38, "asymmetry": 0.75, "isotope": "43Ca", "quadrupole_coupling_size_MHz": 0.377, "highest_NQR_line_MHz": 0.076}, "La1": {"Vzz_1e21_V_per_m2": 2.27, "asymmetry": 0.76, "Vzz_axis": "along c", "isotope": "139La", "quadrupole_coupling_size_MHz": 11.3, "highest_NQR_line_MHz": 2.27}, "La2": {"Vzz_1e21_V_per_m2": -1.05, "asymmetry": 0.88, "Vzz_axis": "along c", "isotope": "139La", "quadrupole_coupling_size_MHz": 5.22, "highest_NQR_line_MHz": 1.03}, "La3": {"Vzz_1e21_V_per_m2": -1.53, "asymmetry": 0.64, "Vzz_axis": "along c", "isotope": "139La", "quadrupole_coupling_size_MHz": 7.63, "highest_NQR_line_MHz": 1.56}, "Mg1": {"Vzz_1e21_V_per_m2": 0.14, "asymmetry": 0.17, "isotope": "25Mg", "quadrupole_coupling_size_MHz": 0.665, "highest_NQR_line_MHz": 0.198}, "Mg2": {"Vzz_1e21_V_per_m2": -0.11, "asymmetry": 0.7, "isotope": "25Mg", "quadrupole_coupling_size_MHz": 0.54, "highest_NQR_line_MHz": 0.15}}}, "structure": {"cell": {"a": 5.621, "b": 16.846, "c": 8.006}, "sites": [["Ca", "2a", 0, 0, 0], ["La", "2d", 0, 0, 0.5], ["La", "4i", 0, 0.3341, 0], ["La", "4j", 0, 0.3297, 0.5], ["Mg", "4l", 0, 0.5, 0.2513], ["Mg", "8n", 0, 0.1654, 0.2473]], "relaxed_in": "r²SCAN", "starting_structure": "a calculated one from the Alexandria database"}, "ground_state": {"method": "r²SCAN", "program": "dft", "energy_above_hull_meV_per_atom": 10, "magnetic_order": "ferrimagnetic", "kind_of_order_is_decided_in_this_method": false}, "notes_on_the_results": {"notes": ["At Ca, Mg1 and Mg2, a coarser mesh of k-points may change the gradient by up to a quarter, or by 0.04 × 10²¹ V/m² where it is small.", "Where the asymmetry is near 1, Vzz's sign and axis say little.", "The remaining notes are on the crystal's structure and ground state.", "The magnetic order is undecided, since a rougher run with opposed spins, which are slight within the atomic spheres, ended near or below parallel spins and wasn't followed up. DFT often gives a metal weak moments that the real one lacks, so this one's may not be real."]}, "run_times": {"this_property": ["r²SCAN single point with electric field gradients, 2 runs (12 atoms, spin-polarised): 43 s (216 k-points) and 70 s (480 k-points) on 16 vCPUs (AMD EPYC)."]}}